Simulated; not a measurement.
{"formula": "C20H28Cl2CoN8O12", "space_group": "P-1", "property": "relaxed structure and formation energy", "method": {"name": "r²SCAN+rVV10", "program": "dft", "known_error": "On molecular and organic crystals with hydrogen in our tests, none with a Hubbard U, it put 14 formation energies 0.1 eV per atom below their measured enthalpies, and made volumes 5% too small, on average. Its competing phases and elements may have used any of our builds. Put on one zero, their energies agreed within 0.13 meV per atom in nine of ten, but about one magnetic run in fifty ended in another state."}, "notes": ["The hull is built from a list of measured and predicted phases of these elements, in the same method. Most of those were relaxed by a learned potential and then loosely by DFT, which in a few left the potential's cell as it was.", "In our tests the cohesive energies of 22 transition metals missed by 0.4 eV per atom on average, and a compound carries its elements' errors in proportion.", "The formation energy leaves out zero-point energy, which matters with so much hydrogen.", "The cohesive energy is relative to free atoms, and not to free molecules.", "An organic compound can lie far above the hull and still keep, since its bonds change only over high barriers.", "The groups are judged by their atoms' distances, and leave out bonds to metals.", "A label such as C1 counts that element's sites, in the structure's order.", "Our list of phases has no other structure of this formula, so none was compared.", "Without a U, the gap in r²SCAN+rVV10 of a compound with moments on an open d shell can be several times too narrow.", "r²SCAN+rVV10 can choose the wrong magnetic order, or give one to a crystal that really has none."], "caution": "Some of these results are doubtful; see the notes after them.", "structure": {"cell": {"a": 8.115, "b": 8.374, "c": 10.515, "alpha": 79.39, "beta": 90.85, "gamma": 76.49}, "sites": [["Co", "1a", 0, 0, 0], ["C", "2i", -0.0009, 0.7254, 0.3727], ["C", "2i", 0.0531, 0.207, 0.755], ["C", "2i", 0.1523, 0.6339, 0.9588], ["C", "2i", 0.1971, 0.2073, 0.8383], ["C", "2i", 0.1956, 0.8872, 0.5792], ["C", "2i", 0.2498, 0.7402, 0.5096], ["C", "2i", 0.3322, 0.2754, 0.7965], ["C", "2i", 0.3075, 0.1387, 0.0509], ["C", "2i", 0.4574, 0.2755, 0.8879], ["C", "2i", 0.4425, 0.2099, 1.0173], ["O", "2i", 0.1028, 0.3233, 0.3247], ["O", "2i", 0.1492, 0.8081, 0.9255], ["O", "2i", 0.3004, 0.3758, 0.4702], ["O", "2i", 0.2881, 0.8528, 0.7004], ["O", "2i", 0.3285, 0.4419, 0.2441], ["O", "2i", 0.385, 0.1581, 0.3522], ["N", "2i", 0.0663, 0.872, 0.1931], ["N", "2i", 0.1464, 0.7689, 0.3896], ["N", "2i", 0.1881, 0.1354, 0.9632], ["N", "2i", 0.1871, 0.8583, 0.2807], ["H", "2i", 0.0556, 0.3451, 0.5505], ["H", "2i", 0.0647, 0.6017, 0.8934], ["H", "2i", 0.0619, 0.9031, 0.5998], ["H", "2i", 0.116, 0.6082, 0.0582], ["H", "2i", 0.1953, 0.8308, 0.8394], ["H", "2i", 0.2147, 1.0017, 0.5183], ["H", "2i", 0.2808, 0.5594, 0.9535], ["H", "2i", 0.2325, 0.6257, 0.57], ["H", "2i", 0.3385, 0.3258, 0.6947], ["H", "2i", 0.2943, 0.0811, 0.1501], ["H", "2i", 0.3822, 0.7227, 0.4853], ["H", "2i", 0.4078, 0.8496, 0.6855], ["H", "2i", 0.4647, 0.7885, 0.9086], ["H", "2i", 0.4359, 0.6723, 0.142], ["Cl", "2i", 0.2783, 0.3267, 0.3468]], "relaxed_in": "r²SCAN+rVV10", "before_relaxation": {"source": "a measured one from the Crystallography Open Database", "space_group": "P-1", "cell": {"a": 8.204, "b": 8.865, "c": 10.518, "alpha": 80.73, "beta": 87.96, "gamma": 77.74}, "sites": [["Co", "1a", 0, 0, 0], ["C", "2i", 0.0193, 0.7404, 0.3683], ["C", "2i", 0.0386, 0.1976, 0.7532], ["C", "2i", 0.1503, 0.651, 0.9519], ["C", "2i", 0.1831, 0.2083, 0.8261], ["C", "2i", 0.2099, 0.8886, 0.5728], ["C", "2i", 0.2691, 0.7648, 0.4893], ["C", "2i", 0.302, 0.2913, 0.7778], ["C", "2i", 0.3118, 0.14, 0.025], ["C", "2i", 0.4301, 0.2975, 0.8575], ["C", "2i", 0.4342, 0.2229, 0.9821], ["O", "2i", 0.1011, 0.346, 0.3222], ["O", "2i", 0.1449, 0.8139, 0.9199], ["O", "2i", 0.2855, 0.4018, 0.4527], ["O", "2i", 0.2943, 0.8551, 0.6912], ["O", "2i", 0.3292, 0.4338, 0.2351], ["O", "2i", 0.3624, 0.187, 0.3497], ["N", "2i", 0.0707, 0.8864, 0.1891], ["N", "2i", 0.1602, 0.7909, 0.3772], ["N", "2i", 0.1888, 0.1314, 0.9478], ["N", "2i", 0.193, 0.8807, 0.2685], ["H", "2i", 0.0288, 0.3231, 0.5689], ["H", "2i", 0.07, 0.6228, 0.901], ["H", "2i", 0.0913, 0.8976, 0.5887], ["H", "2i", 0.125, 0.6263, 0.0417], ["H", "2i", 0.19, 0.8317, 0.8499], ["H", "2i", 0.2266, 0.9885, 0.5274], ["H", "2i", 0.2597, 0.5939, 0.934], ["H", "2i", 0.2691, 0.6625, 0.5387], ["H", "2i", 0.2963, 0.3421, 0.693], ["H", "2i", 0.3154, 0.089, 0.1096], ["H", "2i", 0.3823, 0.7675, 0.4608], ["H", "2i", 0.3947, 0.847, 0.6781], ["H", "2i", 0.4818, 0.7723, 0.9625], ["H", "2i", 0.4876, 0.6483, 0.1732], ["Cl", "2i", 0.2713, 0.3434, 0.3384]]}}, "values": {"formation_energy_eV_per_atom": -0.19, "energy_above_hull_meV_per_atom": 480, "cohesive_energy_eV_per_atom": 4.41, "band_gap_eV": 2.02, "gap_is_direct": true, "least_direct_gap_eV": 2.02, "density_g_per_cm3": 1.71, "volume_Å3_per_atom": 9.6, "magnetic_order": "ferromagnetic", "kind_of_order_is_decided_in_this_method": false, "net_moment_μB_per_formula_unit": 3.0, "covalent_groups_of_non_metals_per_formula_unit": {"C9H10N4O": 2, "CH4O": 2, "ClO4": 2}, "dimensions_of_bonding": 0, "is_polar": false, "nearest_neighbours_Å": {"O–H": 0.98, "C–H": 1.08, "N–N": 1.31, "C–N": 1.34, "O–Cl": 1.44, "Co–O": 2.06}, "neighbours": {"Co": "2 O at 2.06 Å and 4 N (2 at 2.10 and 2 at 2.11 Å) [CoO₂N₄ octahedron, angles 77 to 103°]", "C1 and C8": "1 H at 1.08 Å, 1 N at 1.34 to 1.35 Å and 1 C at 1.38 to 1.39 Å (N–C–C 104 to 122°)", "C2 and C4": "1 N at 1.35 to 1.36 Å and 2 C at 1.38 to 1.45 Å", "C3": "3 H at 1.09 Å and 1 O at 1.43 Å", "C5": "2 H at 1.09 and 1.10 Å (110° apart), 1 O at 1.42 Å and 1 C at 1.53 Å (O–C–C 110°)", "C6": "2 H at 1.09 Å (109° apart), 1 N at 1.45 Å and 1 C at 1.53 Å (N–C–C 110°)", "C7, C9 and C10": "1 H at 1.08 Å and 2 C at 1.39 Å (C–C–C 118 to 119°)", "O1, O3, O5 and O6": "1 Cl at 1.44 to 1.46 Å", "O2": "1 H at 0.99 Å, 1 C at 1.43 Å and 1 Co at 2.06 Å (C–O–Co 127°)", "O4": "1 H at 0.98 Å and 1 C at 1.42 Å", "N1": "1 N at 1.31 Å, 1 C at 1.36 Å (N–N–C 110°) and 1 Co at 2.11 Å", "N2": "1 N at 1.34 Å and 2 C at 1.35 and 1.45 Å", "N3": "2 C at 1.34 and 1.35 Å (119° apart) and 1 Co at 2.10 Å", "N4": "2 N at 1.31 and 1.34 Å (106° apart)", "H1, H2, H3, H4, H6, H7, H8, H9, H10, H11, H13 and H14": "1 C at 1.08 to 1.10 Å", "H5 and H12": "1 O at 0.98 to 0.99 Å, facing 1 O at 1.65 to 1.72 Å (O–H···O 174 to 176°)", "Cl": "4 O (1 at 1.44, 2 at 1.45 and 1 at 1.46 Å)"}, "lowest_mixture_of_other_formulas": [{"formula": "NH4CH2O2N", "space_group": "Ibam", "share_of_atoms": 0.29, "formation_energy_eV_per_atom": -0.731, "structure_is_from": "the Materials Project"}, {"formula": "NH4HCO3", "space_group": "Pccn", "share_of_atoms": 0.246, "formation_energy_eV_per_atom": -0.965, "structure_is_from": "the Materials Project"}, {"formula": "C", "share_of_atoms": 0.216}, {"formula": "NH4Cl", "space_group": "P-43m", "share_of_atoms": 0.169, "formation_energy_eV_per_atom": -0.706, "structure_is_from": "the Materials Project"}, {"formula": "CoCO3", "space_group": "R-3c", "share_of_atoms": 0.07, "formation_energy_eV_per_atom": -1.426, "structure_is_from": "the Materials Project"}, {"formula": "N2", "space_group": "P4_2/mnm", "share_of_atoms": 0.007, "formation_energy_eV_per_atom": -0.047, "structure_is_from": "the Materials Project"}], "energy_above_that_mixture_meV_per_atom": 480}, "measured": ["Measured at an unlisted temperature: a = 8.204 Å, b = 8.865 Å, c = 10.518 Å, α = 80.73°, β = 87.96° and γ = 77.74° (Luo et al., Dalton Transactions, 2022; COD 7711218). The relaxed volume is 7.6% smaller. In the measured cell, the relaxed fractional coordinates put the farthest atom 0.58 Å from its measured place. One Cl atom's 4 nearest O in the measured crystal lie at a mean of 1.40 Å, and in the relaxed one the same atoms lie at a mean of 1.45 Å. Either the calculation or the measurement may be at fault, since published coordinates are often much less sure than the cell."], "notes_on_the_results": {"notes": ["DFT reaches this structure both by itself and after a learned potential has taken the relaxation's first steps. No distortion of lower symmetry was looked for, except any that an order of spins or orbitals brings, so the crystal may be unstable against one.", "Its volume ends 8% smaller than in the measured structure from which it began. The calculation leaves out thermal and zero-point expansion.", "The strongest bonds, judged by their lengths, form separate CoC₂₀O₄N₈H₂₈ and ClO₄ groups, and the shortest contact between those is O–H at 1.65 Å. That joins two of one kind of part, and not parts of different kinds. Between atoms other than H it is O–O at 2.64 Å.", "The formation energy is relative to ferromagnetic fcc Co (lower in r²SCAN+rVV10 than its usual form), graphite, O₂ molecules, N₂ molecules, H₂ molecules and Cl₂ molecules.", "The magnetic order is undecided, since the lowest states are too close to rank with confidence. The spins lie 8.1 Å or more apart and hardly couple, so they would be paramagnetic at all but the lowest temperatures.", "With one of its ions in another spin state, the crystal lies about as low, and the real one may be in that state.", "The band gap is direct, at the zone-boundary point k = (0.5, 0.5, 0.5). Both edges of the gap belong to the minority spin. The valence bands are as high at the zone-boundary point k = (0, 0, 0.5), to within 0.01 eV. Here k is in the reciprocal axes of the conventional cell."]}, "run_times": {"relaxation_and_ground_state": ["The learned potential PET-OMat, first guess at the structure, which DFT may not use (71 atoms): 46 s on 4 vCPUs (AMD EPYC).", "r²SCAN+rVV10 single point, 24 runs: from 15 s (71 atoms, 12 k-points, light settings) to 3.2 min (71 atoms, 64 k-points, spin-polarised) on 16 vCPUs (Intel Xeon), summing to 18 min.", "r²SCAN+rVV10 relaxation, 11 runs (spin-polarised): from 29 s (71 atoms, 12 k-points, 2 steps) to 4.2 min (142 atoms, 9 k-points, 20 steps) on 16 vCPUs (Intel Xeon), summing to 24 min.", "r²SCAN+rVV10 single point with band energies, 2 runs (71 atoms, 64 k-points, spin-polarised): 3.8 min (bands at 61 k-points) and 5.2 min (bands at 94 k-points) on 16 vCPUs (Intel Xeon).", "Together these used 14 vCPU-hours."]}}